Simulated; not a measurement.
{"formula": "Ag3Mg2SbO6", "space_group": "P3_112", "property": "electronic permittivity and Born charges", "method": {"name": "HSE06 perturbation theory, with the ions held, on the structure from r²SCAN", "program": "dft", "known_error": "In our tests of HSE06 on 19 crystals without moments, the electronic permittivity was typically 2% from the measured one, and at worst 35% too low."}, "notes": ["The indices and the reflectance, at normal incidence, hold well below the gap and above the vibrations, and the polarisability is by Clausius and Mossotti's relation. A single permittivity is a mean over directions, and the single index and the reflectance follow from the mean electronic permittivity. The principal indices are listed lowest first, and the birefringence is their spread.", "Tensors have x along a and y in the plane of a and b, and a Born tensor is that of the atom at its site's listed position, with a row for each direction of the field. An element's sites are numbered in the structure's order.", "The structure's stability wasn't tested in HSE06.", "The values leave out spin–orbit coupling.", "The remaining notes are on the crystal's structure and ground state.", "r²SCAN puts Cu's and Ag's filled d levels too high, so such a compound's gap is typically 0.8 to 1.5 eV too narrow, and can close."], "caution": "Some of these results are doubtful; see the notes after them.", "values": {"electronic_permittivity": 4.51, "refractive_index": 2.12, "principal_refractive_indices": [2.098, 2.138, 2.138], "birefringence": 0.04, "reflectance_below_the_gap": 0.13, "electronic_polarisability_Å3_per_formula_unit": 20.0, "electronic_permittivity_tensor": [[4.57, 0, 0], [0, 4.57, 0], [0, 0, 4.4]], "born_charges_e": [{"site": "Ag1", "mean": 1.09, "tensor": [[0.74, -0.04, -0.06], [-0.04, 0.7, -0.1], [-0.01, -0.02, 1.84]]}, {"site": "Ag2", "mean": 1.08, "tensor": [[0.66, 0.07, 0.11], [0.07, 0.75, 0.19], [0.02, 0.03, 1.84]]}, {"site": "Ag3", "mean": 1.09, "tensor": [[0.73, -0.04, -0.06], [-0.04, 0.69, -0.1], [-0.01, -0.02, 1.84]]}, {"site": "Mg1", "mean": 2.11, "tensor": [[2.25, 0, 0], [0, 2.25, 0], [0, 0, 1.84]]}, {"site": "Mg2", "mean": 2.11, "tensor": [[2.25, 0, 0], [0, 2.25, 0], [0, 0, 1.84]]}, {"site": "Sb", "mean": 4.65, "tensor": [[4.54, 0, 0], [0, 4.53, 0], [0, 0, 4.87]]}, {"site": "O1", "mean": -2.02, "tensor": [[-1.73, -0.22, -0.11], [-0.22, -2.0, -0.2], [-0.2, -0.33, -2.34]]}, {"site": "O2", "mean": -2.02, "tensor": [[-1.73, 0.24, -0.1], [0.23, -2.0, 0.18], [-0.2, 0.34, -2.34]]}, {"site": "O3", "mean": -2.02, "tensor": [[-1.74, -0.23, -0.12], [-0.23, -1.98, -0.19], [-0.19, -0.34, -2.35]]}]}, "structure": {"cell": {"a": 5.356, "c": 18.71}, "sites": [["Ag", "3a", 0.107, 0.893, "1/3"], ["Ag", "3a", 0.4441, 0.5559, "1/3"], ["Ag", "3a", 0.7813, 0.2187, "1/3"], ["Mg", "3b", 0.4451, 0.5549, "5/6"], ["Mg", "3b", 0.7784, 0.2216, "5/6"], ["Sb", "3b", 0.1118, 0.8882, "5/6"], ["O", "6c", 0.0957, 0.2079, 0.5549], ["O", "6c", 0.1118, 0.5424, 0.1117], ["O", "6c", 0.4314, 0.2074, 0.8883]], "relaxed_in": "r²SCAN", "starting_structure": "a guess, made by putting other elements into another crystal's structure, and relaxing or resizing it with learned potentials"}, "ground_state": {"method": "r²SCAN", "program": "dft", "energy_above_hull_meV_per_atom": 0, "magnetic_order": "none"}, "notes_on_the_results": {"notes": ["Where the gap without exact exchange is narrow or closed, as it is here, HSE06's electronic permittivity can be far off."]}, "run_times": {"this_property": ["HSE06 single point (36 atoms, 32 k-points): 66 s on 16 vCPUs (AMD EPYC).", "HSE06 DFPT permittivity and Born charges with their ground state (36 atoms, 32 k-points, further k-points of its own for the field's response): 7.2 min on 32 vCPUs (Intel Xeon).", "Together these used 4.1 vCPU-hours."]}}